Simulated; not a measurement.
{"formula": "NH4HPO3F", "space_group": "P-1", "property": "electric field gradients and quadrupole couplings", "method": {"name": "r²SCAN+rVV10", "program": "dft", "known_error": "In our tests on 74 crystals, 83 quadrupole couplings of various elements lay typically 10% from the measured ones, and within 25% four times in five, though small ones can be far off."}, "notes": ["The gradients are for atoms at rest. Vzz is the tensor's principal value of largest size. A coupling is the size of eQVzz/h, for the isotope's tabulated quadrupole moment Q (Stone, IAEA, INDC(NDS)-0833, 2021). A site's number counts its element's sites in the structure's order.", "Our tests had no ²H, and no ¹⁴N in a molecule. Where water or a CH₃, NH₃ or NH₄ group turns, a measured coupling is an average, and can be far smaller.", "The remaining notes are on the crystal's structure and ground state.", "In a crystal of molecules, the gap in r²SCAN+rVV10 was typically 35 to 45% narrower than by G₀W₀ in our tests."], "caution": "Some of these results are doubtful; see the notes after them.", "structure": {"cell": {"a": 7.297, "b": 7.416, "c": 7.654, "alpha": 84.87, "beta": 84.75, "gamma": 67}, "sites": [["N", "2i", 0.1999, 0.2921, 0.3908], ["N", "2i", 0.2215, 0.7938, 0.0997], ["H", "2i", 0.0664, 0.3005, 0.4559], ["H", "2i", 0.1248, 0.7678, 0.0255], ["H", "2i", 0.1905, 0.2737, 0.2603], ["H", "2i", 0.1933, 0.9425, 0.0904], ["H", "2i", 0.2003, 0.7493, 0.2294], ["H", "2i", 0.2227, 0.4182, 0.406], ["H", "2i", 0.3142, 0.1725, 0.4404], ["H", "2i", 0.3672, 0.7168, 0.0568], ["H", "2i", 0.3775, 0.5454, 0.7883], ["H", "2i", 0.4861, 0.0998, 0.713], ["P", "2i", 0.253, 0.2623, 0.905], ["P", "2i", 0.2837, 0.7688, 0.5616], ["O", "2i", 0.1352, 0.2049, 0.0537], ["O", "2i", 0.1839, 0.6673, 0.4669], ["O", "2i", 0.3463, 0.4034, 0.9366], ["O", "2i", 0.3932, 0.8762, 0.4527], ["O", "2i", 0.4023, 0.074, 0.8174], ["O", "2i", 0.4211, 0.638, 0.7062], ["F", "2i", 0.1015, 0.3678, 0.7571], ["F", "2i", 0.1101, 0.9269, 0.671]], "relaxed_in": "r²SCAN+rVV10", "starting_structure": "a measured one from the Crystallography Open Database"}, "values": {"sites": {"N1": {"Vzz_1e21_V_per_m2": 0.3, "asymmetry": 0.87, "Vzz_axis": "towards a neighbouring H", "isotope": "14N", "quadrupole_coupling_size_MHz": 0.149, "highest_NQR_line_MHz": 0.144}, "N2": {"Vzz_1e21_V_per_m2": 0.36, "asymmetry": 0.5, "Vzz_axis": "at 16° to the line to its nearest atom, an H", "isotope": "14N", "quadrupole_coupling_size_MHz": 0.179, "highest_NQR_line_MHz": 0.157}, "H1": {"Vzz_1e21_V_per_m2": 2.63, "asymmetry": 0.02, "isotope": "2H", "quadrupole_coupling_size_MHz": 0.182, "highest_NQR_line_MHz": 0.137}, "H2": {"Vzz_1e21_V_per_m2": 2.92, "asymmetry": 0.02, "isotope": "2H", "quadrupole_coupling_size_MHz": 0.202, "highest_NQR_line_MHz": 0.152}, "H3": {"Vzz_1e21_V_per_m2": 2.74, "asymmetry": 0.01, "isotope": "2H", "quadrupole_coupling_size_MHz": 0.19, "highest_NQR_line_MHz": 0.143}, "H4": {"Vzz_1e21_V_per_m2": 2.61, "asymmetry": 0.01, "isotope": "2H", "quadrupole_coupling_size_MHz": 0.18, "highest_NQR_line_MHz": 0.136}, "H5": {"Vzz_1e21_V_per_m2": 2.66, "asymmetry": 0.01, "isotope": "2H", "quadrupole_coupling_size_MHz": 0.184, "highest_NQR_line_MHz": 0.138}, "H6": {"Vzz_1e21_V_per_m2": 2.82, "asymmetry": 0.02, "isotope": "2H", "quadrupole_coupling_size_MHz": 0.195, "highest_NQR_line_MHz": 0.147}, "H7": {"Vzz_1e21_V_per_m2": 3.1, "asymmetry": 0.04, "isotope": "2H", "quadrupole_coupling_size_MHz": 0.214, "highest_NQR_line_MHz": 0.163}, "H8": {"Vzz_1e21_V_per_m2": 2.85, "asymmetry": 0.0, "isotope": "2H", "quadrupole_coupling_size_MHz": 0.197, "highest_NQR_line_MHz": 0.148}, "H9": {"Vzz_1e21_V_per_m2": 2.38, "asymmetry": 0.09, "isotope": "2H", "quadrupole_coupling_size_MHz": 0.164, "highest_NQR_line_MHz": 0.127}, "H10": {"Vzz_1e21_V_per_m2": 2.38, "asymmetry": 0.12, "isotope": "2H", "quadrupole_coupling_size_MHz": 0.165, "highest_NQR_line_MHz": 0.129}, "P1": {"Vzz_1e21_V_per_m2": 7.77, "asymmetry": 0.7}, "P2": {"Vzz_1e21_V_per_m2": 7.19, "asymmetry": 0.62}, "O1": {"Vzz_1e21_V_per_m2": 7.7, "asymmetry": 0.12, "isotope": "17O", "quadrupole_coupling_size_MHz": 4.77, "highest_NQR_line_MHz": 1.43}, "O2": {"Vzz_1e21_V_per_m2": 8.04, "asymmetry": 0.09, "isotope": "17O", "quadrupole_coupling_size_MHz": 4.98, "highest_NQR_line_MHz": 1.49}, "O3": {"Vzz_1e21_V_per_m2": 8.0, "asymmetry": 0.24, "isotope": "17O", "quadrupole_coupling_size_MHz": 4.95, "highest_NQR_line_MHz": 1.47}, "O4": {"Vzz_1e21_V_per_m2": 8.99, "asymmetry": 0.17, "isotope": "17O", "quadrupole_coupling_size_MHz": 5.56, "highest_NQR_line_MHz": 1.66}, "O5": {"Vzz_1e21_V_per_m2": 11.2, "asymmetry": 0.78, "isotope": "17O", "quadrupole_coupling_size_MHz": 6.96, "highest_NQR_line_MHz": 1.91}, "O6": {"Vzz_1e21_V_per_m2": 11.8, "asymmetry": 0.65, "isotope": "17O", "quadrupole_coupling_size_MHz": 7.31, "highest_NQR_line_MHz": 2.05}, "F1": {"Vzz_1e21_V_per_m2": 16.3, "asymmetry": 0.06}, "F2": {"Vzz_1e21_V_per_m2": 16.8, "asymmetry": 0.05}}}, "ground_state": {"method": "r²SCAN+rVV10", "program": "dft", "energy_above_hull_meV_per_atom": 0, "magnetic_order": "none"}, "notes_on_the_results": {"notes": ["By Löwdin's projections, N1's p orbital along the axis of Vzz holds 1.40 electrons, and the two across it 1.42 each on average; N2's p orbital along the axis of Vzz holds 1.40 electrons, and the two across it 1.42 each on average. These counts move charge from anions to cations, so they compare only between sites with like neighbours, and to about 0.03 electron. In our tests an imbalance of under 0.2 electron followed the gradient poorly.", "Where the asymmetry is near 1, Vzz's sign and axis say little.", "The remaining notes are on the crystal's structure and ground state.", "Its volume ends 6% smaller than in the measured structure from which it began. The calculation leaves out thermal and zero-point expansion."]}, "run_times": {"this_property": ["r²SCAN+rVV10 single point with electric field gradients (44 atoms, 120 k-points): 11 s on 16 vCPUs (AMD EPYC).", "r²SCAN+rVV10 single point (44 atoms, 120 k-points): 29 s on 16 vCPUs (AMD EPYC).", "Together these used 11 vCPU-minutes."]}}